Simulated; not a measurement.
{"material": "amorphous ScTaO₄ on SiGe", "family": "amorphous insulators on silicon, germanium and other cubic channels", "design": {"channel": "SiGe", "host": "Ta", "guest": "Sc", "share": 0.5, "nitrogen": 0}, "what": "one periodic stack of amorphous ScTaO₄ and SiGe(001), with two interfaces", "formula": "Sc20Ta20Ge44O96Si44", "method": "A stack is periodic, with two abrupt interfaces on SiGe(001), and has no native oxide, interlayer, hydrogen or fixed charge. The insulator has just enough extra anions to take the electrons of the faces' cut bonds. The channel is an unstrained, ordered cell of eight atoms, and not a random alloy. The insulator was melted and quenched between the faces by the learned potential PET-MAD, with every mass set to 25 u, under restraints that keep the channel whole, its back bonds free of anions, the anions apart and the film unpolarised. Then r²SCAN relaxed it for up to about eight steps at one k-point, with the channel's inner planes held, and lined up the two sides by the potentials at their atoms. The insulator's edges are medians over 6 cells of the glass alone, which PET-MAD quenched and r²SCAN relaxed. They are from PBE0 with 1/ε∞ of exact exchange, in one snapshot of PET-MAD's zero-point and 300 K vibrations. The channel's edges are HSE06's at r²SCAN's lattice, with the valence edge raised as spin–orbit coupling raises r²SCAN's. The code is our DFT code, but for the channel's lattice and spin–orbit shift and the glass's ε∞, which are VASP's.", "check_against_measurements": {"summary": "This method failed its check, against internal photoemission from one group on 12 channels and photoemission from seven groups on silicon. Between channels, a change in the insulator's conduction edge over the channel's valence edge was 0.68 eV off (root mean square), where 0.5 was allowed and predicting no change gives 0.70. A change of insulator was 0.69 eV off for electrons, against 0.64, and 0.87 for holes, against 0.92. Without silica, both were about twice as far off as predicting no change. Against internal photoemission, the conduction edges of insulators other than silica lay 0.5 eV too low on silicon, on average, and 0.5 eV too high on germanium. Barriers for holes were 0.7 eV too high on average, and Al₂O₃'s and HfO₂'s on silicon 0.9 to 2.3 eV too high. Nine of the alloy channels weren't compared, SiGe among them. The channel's gap, which the barrier for electrons subtracts, is unchecked, as are the density, the permittivity and the bonds.", "properties": {}}, "caveats": ["The potential feels no long-range field, and it sets where the ions near the interface end up, and so the interface's dipole. Melting eight pairs again in r²SCAN moved their mean barriers by up to 0.7 eV, and the standard errors leave that out.", "A stack has a gap if r²SCAN gives it over 0.3 eV at its one k-point. The others are averaged in, and the mean is unsound if they are the majority.", "By our own rule, a cell is partly crystallised if its cations' strongest Bragg peak is over half a perfect crystal's. Glassy ones have 0.15 to 0.4 of it, and some lie between.", "The hybrid's gaps of these glasses can miss those of real films by about 2 eV either way. Silica's is 9.9 eV against a measured 8.9 (Afanas'ev and Stesmans, 2000)."], "this_stack": {"electron_barrier_ev": 1.182, "hole_barrier_ev": 3.677, "r2scan_gap_at_one_k_point_ev": 1.134}, "mean_of_all_stacks": {"electron_barrier_ev": 1.382, "hole_barrier_ev": 3.479, "percent_with_a_gap": 90.0}, "partly_crystallised": false, "strongest_bragg_peak_of_the_cations": 0.198, "mean_atom_of_the_channel_faces": {"bonds_to_insulator_anions": 2.0, "bonds_to_insulator_cations": 0.0, "bonds_along_the_face": 0.0, "share_with_under_four_bonds": 0.0}, "largest_force_left_ev_angstrom": 0.079, "quench_ps": 13.8, "structure_from_learned_potential": {"lattice_angstrom": [[11.106, 0.0, 0.0], [0.0, 11.106, 0.0], [0.0, 0.0, 33.766]], "sites_fractional": [["Si", 0.0157, 0.0274, 0.4184], ["Ge", 0.2263, 0.2384, 0.4135], ["Si", 0.9873, 0.4617, 0.4158], ["Ge", 0.2792, 0.7581, 0.4065], ["Si", 0.4971, 0.9617, 0.4122], ["Ge", 0.7776, 0.2581, 0.4094], ["Si", 0.5046, 0.5229, 0.4111], ["Ge", 0.7657, 0.7744, 0.408], ["Si", 0.1169, 0.3695, 0.3685], ["Ge", 0.386, 0.1224, 0.3773], ["Si", 0.1189, 0.8804, 0.3763], ["Ge", 0.3841, 0.6209, 0.3633], ["Si", 0.6217, 0.3776, 0.3749], ["Ge", 0.8932, 0.1227, 0.3677], ["Si", 0.6211, 0.8694, 0.3645], ["Ge", 0.8898, 0.6182, 0.3754], ["Si", 0.0042, 0.2502, 0.3263], ["Ge", 0.2484, 0.0024, 0.3328], ["Si", 0.0062, 0.7502, 0.3322], ["Ge", 0.2428, 0.4974, 0.3284], ["Si", 0.5048, 0.2493, 0.3324], ["Ge", 0.7496, 0.0044, 0.3287], ["Si", 0.5025, 0.7487, 0.3249], ["Ge", 0.7484, 0.5027, 0.3322], ["Si", 0.1223, 0.125, 0.2878], ["Ge", 0.3778, 0.375, 0.2878], ["Si", 0.1223, 0.625, 0.2878], ["Ge", 0.3778, 0.875, 0.2878], ["Si", 0.6223, 0.125, 0.2878], ["Ge", 0.8778, 0.375, 0.2878], ["Si", 0.6223, 0.625, 0.2878], ["Ge", 0.8778, 0.875, 0.2878], ["Si", 0.0027, 0.0, 0.2467], ["Ge", 0.2472, 0.25, 0.2467], ["Si", 0.0027, 0.5, 0.2467], ["Ge", 0.2472, 0.75, 0.2467], ["Si", 0.5027, 0.0, 0.2467], ["Ge", 0.7472, 0.25, 0.2467], ["Si", 0.5027, 0.5, 0.2467], ["Ge", 0.7472, 0.75, 0.2467], ["Si", 0.1223, 0.375, 0.2056], ["Ge", 0.3778, 0.125, 0.2056], ["Si", 0.1223, 0.875, 0.2056], ["Ge", 0.3778, 0.625, 0.2056], ["Si", 0.6223, 0.375, 0.2056], ["Ge", 0.8778, 0.125, 0.2056], ["Si", 0.6223, 0.875, 0.2056], ["Ge", 0.8778, 0.625, 0.2056], ["Si", 0.0027, 0.25, 0.1645], ["Ge", 0.2472, 0.0, 0.1645], ["Si", 0.0027, 0.75, 0.1645], ["Ge", 0.2472, 0.5, 0.1645], ["Si", 0.5027, 0.25, 0.1645], ["Ge", 0.7472, 0.0, 0.1645], ["Si", 0.5027, 0.75, 0.1645], ["Ge", 0.7472, 0.5, 0.1645], ["Si", 0.1223, 0.125, 0.1233], ["Ge", 0.3778, 0.375, 0.1233], ["Si", 0.1223, 0.625, 0.1233], ["Ge", 0.3778, 0.875, 0.1233], ["Si", 0.6223, 0.125, 0.1233], ["Ge", 0.8778, 0.375, 0.1233], ["Si", 0.6223, 0.625, 0.1233], ["Ge", 0.8778, 0.875, 0.1233], ["Si", 0.0099, 0.9922, 0.0836], ["Ge", 0.2465, 0.2533, 0.0841], ["Si", 0.0038, 0.5009, 0.0809], ["Ge", 0.2494, 0.7465, 0.0802], ["Si", 0.5103, 0.9951, 0.08], ["Ge", 0.7505, 0.2451, 0.0819], ["Si", 0.4978, 0.5035, 0.084], ["Ge", 0.7438, 0.7529, 0.0797], ["Si", 0.126, 0.3741, 0.0404], ["Ge", 0.3836, 0.1324, 0.0466], ["Si", 0.1166, 0.8636, 0.0393], ["Ge", 0.3889, 0.6292, 0.0384], ["Si", 0.6093, 0.3692, 0.0465], ["Ge", 0.8956, 0.1224, 0.0441], ["Si", 0.6238, 0.8729, 0.0314], ["Ge", 0.8814, 0.6299, 0.0401], ["Si", 0.0443, 0.2147, 0.0021], ["Ge", 0.2501, 0.0079, 0.0098], ["Si", 0.9748, 0.7666, 0.9936], ["Ge", 0.2712, 0.485, 0.9998], ["Si", 0.4757, 0.2707, 0.0014], ["Ge", 0.7873, 0.9964, 0.9979], ["Si", 0.5314, 0.7105, 0.9897], ["Ge", 0.7305, 0.5002, 0.0094], ["O", 0.6513, 0.0969, 0.8448], ["O", 0.9846, 0.2618, 0.9617], ["O", 0.0966, 0.1048, 0.8507], ["O", 0.0441, 0.6096, 0.8777], ["O", 0.5798, 0.2115, 0.6914], ["O", 0.9492, 0.0189, 0.4618], ["O", 0.8885, 0.0526, 0.8081], ["Sc", 0.8271, 0.9685, 0.5746], ["O", 0.7665, 0.9855, 0.5181], ["O", 0.6119, 0.7225, 0.6372], ["O", 0.9034, 0.1106, 0.5971], ["Ta", 0.7068, 0.6441, 0.8149], ["Sc", 0.5531, 0.765, 0.4665], ["O", 0.0012, 0.6761, 0.6196], ["O", 0.3969, 0.0128, 0.6215], ["O", 0.4234, 0.5734, 0.5934], ["Sc", 0.7406, 0.8404, 0.6618], ["O", 0.9651, 0.8659, 0.7599], ["O", 0.7781, 0.1082, 0.9592], ["Ta", 0.5072, 0.8697, 0.6154], ["O", 0.4766, 0.6759, 0.5094], ["Ta", 0.9351, 0.5792, 0.6602], ["Ta", 0.3674, 0.6581, 0.5511], ["O", 0.5633, 0.9265, 0.6741], ["O", 0.8893, 0.8793, 0.9798], ["O", 0.8341, 0.9217, 0.4101], ["Ta", 0.6276, 0.9373, 0.862], ["O", 0.276, 0.5324, 0.5191], ["Sc", 0.9087, 0.7476, 0.8804], ["Ta", 0.3771, 0.9913, 0.7901], ["O", 0.9777, 0.239, 0.7635], ["O", 0.4404, 0.8136, 0.5687], ["O", 0.6312, 0.7528, 0.8596], ["O", 0.8089, 0.385, 0.7223], ["O", 0.4705, 0.0028, 0.7376], ["O", 0.391, 0.7718, 0.6479], ["Sc", 0.8808, 0.0323, 0.7487], ["Ta", 0.8205, 0.2671, 0.9389], ["Sc", 0.9408, 0.6881, 0.7568], ["Ta", 0.4202, 0.3461, 0.6994], ["Sc", 0.6034, 0.2116, 0.8055], ["O", 0.251, 0.6642, 0.4481], ["O", 0.7981, 0.5604, 0.7751], ["O", 0.3562, 0.9675, 0.9741], ["O", 0.8895, 0.9167, 0.6384], ["Sc", 0.8136, 0.3799, 0.8612], ["O", 0.3576, 0.8157, 0.7602], ["Sc", 0.5138, 0.3363, 0.9052], ["Ta", 0.2609, 0.0658, 0.6513], ["O", 0.8943, 0.4163, 0.9136], ["Sc", 0.155, 0.2182, 0.7741], ["O", 0.027, 0.8969, 0.88], ["O", 0.5177, 0.5556, 0.803], ["O", 0.3368, 0.2063, 0.6759], ["O", 0.1116, 0.1458, 0.6433], ["O", 0.3111, 0.5595, 0.7677], ["Ta", 0.932, 0.0492, 0.8591], ["Ta", 0.1987, 0.9118, 0.8778], ["Sc", 0.122, 0.9035, 0.7341], ["O", 0.6681, 0.9235, 0.604], ["O", 0.0712, 0.5051, 0.6805], ["O", 0.4468, 0.3529, 0.7541], ["O", 0.1994, 0.3534, 0.7378], ["O", 0.5228, 0.2096, 0.9607], ["O", 0.405, 0.8504, 0.4286], ["Ta", 0.0877, 0.8055, 0.5933], ["O", 0.267, 0.7748, 0.8972], ["Ta", 0.3878, 0.4312, 0.8116], ["O", 0.7633, 0.3753, 0.9776], ["O", 0.2319, 0.538, 0.9512], ["O", 0.0117, 0.0231, 0.7052], ["Ta", 0.247, 0.4989, 0.4662], ["O", 0.2596, 0.953, 0.692], ["Sc", 0.7283, 0.3354, 0.6755], ["O", 0.0253, 0.6813, 0.9596], ["O", 0.16, 0.9297, 0.6201], ["Ta", 0.1759, 0.5214, 0.728], ["Ta", 0.8856, 0.3826, 0.7722], ["Sc", 0.2111, 0.2249, 0.8784], ["O", 0.7101, 0.5312, 0.8572], ["O", 0.5045, 0.9225, 0.8207], ["O", 0.6104, 0.7431, 0.7772], ["O", 0.8023, 0.6808, 0.9179], ["O", 0.9599, 0.4097, 0.8262], ["O", 0.8028, 0.9275, 0.8745], ["Ta", 0.614, 0.0601, 0.7137], ["Ta", 0.4568, 0.6761, 0.7653], ["O", 0.3245, 0.4857, 0.6886], ["O", 0.4054, 0.4745, 0.4427], ["O", 0.69, 0.302, 0.9018], ["O", 0.2086, 0.7304, 0.5638], ["O", 0.5421, 0.9658, 0.9069], ["O", 0.4814, 0.7217, 0.9447], ["Sc", 0.6399, 0.6353, 0.9086], ["O", 0.1239, 0.6991, 0.7306], ["O", 0.2363, 0.3242, 0.8188], ["O", 0.2147, 0.0447, 0.765], ["O", 0.6904, 0.1161, 0.7592], ["O", 0.7541, 0.3236, 0.8038], ["O", 0.4246, 0.1438, 0.8008], ["O", 0.1309, 0.1162, 0.4272], ["O", 0.2342, 0.3266, 0.4579], ["O", 0.9757, 0.8666, 0.5603], ["O", 0.1352, 0.3809, 0.8932], ["Sc", 0.4794, 0.6039, 0.6513], ["O", 0.7394, 0.1549, 0.4483], ["O", 0.8813, 0.3696, 0.4299], ["O", 0.6374, 0.606, 0.981], ["O", 0.7337, 0.7985, 0.4616], ["O", 0.5017, 0.3433, 0.8392], ["O", 0.7578, 0.958, 0.7091], ["O", 0.3806, 0.3727, 0.9857], ["O", 0.1489, 0.1211, 0.9889], ["Sc", 0.4203, 0.0725, 0.9324], ["O", 0.0741, 0.5054, 0.4516], ["Ta", 0.9477, 0.0808, 0.6499], ["Sc", 0.0405, 0.5202, 0.9279], ["Sc", 0.3472, 0.6155, 0.912], ["O", 0.4941, 0.5114, 0.9088], ["O", 0.8244, 0.4671, 0.6442], ["O", 0.4822, 0.6698, 0.7119], ["Sc", 0.1198, 0.4752, 0.8454], ["O", 0.8621, 0.6889, 0.695], ["O", 0.3116, 0.5282, 0.8501], ["O", 0.3767, 0.2266, 0.8987], ["O", 0.5827, 0.9671, 0.4517], ["O", 0.8295, 0.1791, 0.6721], ["O", 0.8832, 0.1896, 0.8852], ["O", 0.2644, 0.9175, 0.8278], ["O", 0.2509, 0.043, 0.9062], ["Sc", 0.413, 0.8523, 0.7002], ["O", 0.5473, 0.4293, 0.6722], ["Ta", 0.775, 0.9922, 0.4638], ["O", 0.5855, 0.6299, 0.4296], ["O", 0.855, 0.7262, 0.8219], ["O", 0.0281, 0.5096, 0.7607]]}, "structure_after_r2scan": {"lattice_angstrom": [[11.106, 0.0, 0.0], [0.0, 11.106, 0.0], [0.0, 0.0, 33.766]], "sites_fractional": [["Si", 0.0168, 0.031, 0.4172], ["Ge", 0.2241, 0.2395, 0.4123], ["Si", 0.985, 0.4619, 0.4142], ["Ge", 0.276, 0.7586, 0.4057], ["Si", 0.4928, 0.9628, 0.4103], ["Ge", 0.7758, 0.261, 0.4083], ["Si", 0.501, 0.5236, 0.4099], ["Ge", 0.7587, 0.7728, 0.4075], ["Si", 0.1147, 0.3686, 0.3678], ["Ge", 0.3837, 0.1255, 0.3773], ["Si", 0.1172, 0.8803, 0.3765], ["Ge", 0.3807, 0.6221, 0.3626], ["Si", 0.6202, 0.3777, 0.3749], ["Ge", 0.8905, 0.1248, 0.3676], ["Si", 0.6176, 0.8687, 0.3639], ["Ge", 0.8859, 0.62, 0.3759], ["Si", 0.0025, 0.2492, 0.3256], ["Ge", 0.2477, 0.0019, 0.3328], ["Si", 0.0045, 0.75, 0.3321], ["Ge", 0.2414, 0.4957, 0.3278], ["Si", 0.5039, 0.2498, 0.3319], ["Ge", 0.7493, 0.0029, 0.3284], ["Si", 0.5008, 0.7479, 0.3242], ["Ge", 0.7478, 0.5021, 0.332], ["Si", 0.1223, 0.125, 0.2878], ["Ge", 0.3778, 0.375, 0.2878], ["Si", 0.1223, 0.625, 0.2878], ["Ge", 0.3778, 0.875, 0.2878], ["Si", 0.6223, 0.125, 0.2878], ["Ge", 0.8778, 0.375, 0.2878], ["Si", 0.6223, 0.625, 0.2878], ["Ge", 0.8778, 0.875, 0.2878], ["Si", 0.0027, 0.0, 0.2467], ["Ge", 0.2472, 0.25, 0.2467], ["Si", 0.0027, 0.5, 0.2467], ["Ge", 0.2472, 0.75, 0.2467], ["Si", 0.5027, 0.0, 0.2467], ["Ge", 0.7472, 0.25, 0.2467], ["Si", 0.5027, 0.5, 0.2467], ["Ge", 0.7472, 0.75, 0.2467], ["Si", 0.1223, 0.375, 0.2056], ["Ge", 0.3778, 0.125, 0.2056], ["Si", 0.1223, 0.875, 0.2056], ["Ge", 0.3778, 0.625, 0.2056], ["Si", 0.6223, 0.375, 0.2056], ["Ge", 0.8778, 0.125, 0.2056], ["Si", 0.6223, 0.875, 0.2056], ["Ge", 0.8778, 0.625, 0.2056], ["Si", 0.0027, 0.25, 0.1645], ["Ge", 0.2472, 0.0, 0.1645], ["Si", 0.0027, 0.75, 0.1645], ["Ge", 0.2472, 0.5, 0.1645], ["Si", 0.5027, 0.25, 0.1645], ["Ge", 0.7472, 0.0, 0.1645], ["Si", 0.5027, 0.75, 0.1645], ["Ge", 0.7472, 0.5, 0.1645], ["Si", 0.1223, 0.125, 0.1233], ["Ge", 0.3778, 0.375, 0.1233], ["Si", 0.1223, 0.625, 0.1233], ["Ge", 0.3778, 0.875, 0.1233], ["Si", 0.6223, 0.125, 0.1233], ["Ge", 0.8778, 0.375, 0.1233], ["Si", 0.6223, 0.625, 0.1233], ["Ge", 0.8778, 0.875, 0.1233], ["Si", 0.006, 0.996, 0.0833], ["Ge", 0.2445, 0.2556, 0.0838], ["Si", 0.0004, 0.5036, 0.0811], ["Ge", 0.2469, 0.7496, 0.0802], ["Si", 0.5067, 0.9979, 0.08], ["Ge", 0.7472, 0.2485, 0.0822], ["Si", 0.4952, 0.5043, 0.0838], ["Ge", 0.7411, 0.7547, 0.0799], ["Si", 0.1204, 0.3767, 0.0401], ["Ge", 0.3788, 0.1326, 0.0452], ["Si", 0.1128, 0.867, 0.0389], ["Ge", 0.3841, 0.6304, 0.038], ["Si", 0.604, 0.3687, 0.0455], ["Ge", 0.8906, 0.1277, 0.0436], ["Si", 0.6206, 0.876, 0.0314], ["Ge", 0.8772, 0.6313, 0.0398], ["Si", 0.036, 0.2214, 0.0012], ["Ge", 0.2399, 0.0134, 0.0085], ["Si", 0.9696, 0.7707, 0.9943], ["Ge", 0.2648, 0.487, 0.0], ["Si", 0.4686, 0.273, 0.0005], ["Ge", 0.7835, 0.9993, 0.9983], ["Si", 0.5276, 0.7139, 0.9906], ["Ge", 0.7235, 0.5038, 0.0099], ["O", 0.6304, 0.1092, 0.8439], ["O", 0.976, 0.268, 0.9603], ["O", 0.075, 0.1373, 0.8401], ["O", 0.0245, 0.6235, 0.8739], ["O", 0.5715, 0.2214, 0.687], ["O", 0.9465, 0.0194, 0.4599], ["O", 0.862, 0.0651, 0.8051], ["Sc", 0.8188, 0.9755, 0.5717], ["O", 0.7594, 0.9845, 0.5159], ["O", 0.6063, 0.7367, 0.6344], ["O", 0.8998, 0.1184, 0.5918], ["Ta", 0.6845, 0.6498, 0.8123], ["Sc", 0.5493, 0.7678, 0.4646], ["O", 0.996, 0.6871, 0.6201], ["O", 0.383, 0.023, 0.6187], ["O", 0.4175, 0.5799, 0.5914], ["Sc", 0.7281, 0.8594, 0.659], ["O", 0.9441, 0.8856, 0.757], ["O", 0.771, 0.1127, 0.9591], ["Ta", 0.4944, 0.8833, 0.6128], ["O", 0.4681, 0.6815, 0.5079], ["Ta", 0.9206, 0.5929, 0.6596], ["Ta", 0.3583, 0.6613, 0.5487], ["O", 0.5473, 0.9343, 0.6734], ["O", 0.8843, 0.8829, 0.9794], ["O", 0.8247, 0.9213, 0.4095], ["Ta", 0.6091, 0.9478, 0.8593], ["O", 0.2708, 0.5331, 0.519], ["Sc", 0.8879, 0.7628, 0.875], ["Ta", 0.358, 0.9996, 0.7875], ["O", 0.9486, 0.2402, 0.761], ["O", 0.4343, 0.8207, 0.567], ["O", 0.6203, 0.7621, 0.8578], ["O", 0.7919, 0.3913, 0.7203], ["O", 0.4496, 0.0133, 0.7358], ["O", 0.383, 0.7805, 0.6452], ["Sc", 0.868, 0.0539, 0.7448], ["Ta", 0.8105, 0.2712, 0.9388], ["Sc", 0.9204, 0.7047, 0.7561], ["Ta", 0.4092, 0.3521, 0.6973], ["Sc", 0.5825, 0.2234, 0.8044], ["O", 0.2493, 0.6646, 0.4474], ["O", 0.7721, 0.5627, 0.7736], ["O", 0.3349, 0.9743, 0.9693], ["O", 0.8769, 0.9314, 0.6354], ["Sc", 0.7997, 0.388, 0.8611], ["O", 0.343, 0.8221, 0.7579], ["Sc", 0.5018, 0.3431, 0.9052], ["Ta", 0.248, 0.0737, 0.6494], ["O", 0.8824, 0.4244, 0.9123], ["Sc", 0.1209, 0.2138, 0.7828], ["O", 0.0153, 0.9118, 0.8729], ["O", 0.5014, 0.5623, 0.8009], ["O", 0.3258, 0.21, 0.6755], ["O", 0.1046, 0.1607, 0.6393], ["O", 0.2902, 0.5651, 0.768], ["Ta", 0.9162, 0.0613, 0.8546], ["Ta", 0.1878, 0.9103, 0.8758], ["Sc", 0.1022, 0.9094, 0.7315], ["O", 0.6558, 0.9406, 0.603], ["O", 0.0487, 0.512, 0.6824], ["O", 0.432, 0.3564, 0.7519], ["O", 0.1578, 0.3638, 0.7461], ["O", 0.511, 0.213, 0.9587], ["O", 0.4017, 0.8517, 0.4275], ["Ta", 0.079, 0.812, 0.591], ["O", 0.2539, 0.7771, 0.8981], ["Ta", 0.3693, 0.4398, 0.812], ["O", 0.7558, 0.38, 0.977], ["O", 0.2232, 0.5414, 0.9514], ["O", 0.9976, 0.0347, 0.7007], ["Ta", 0.2442, 0.4994, 0.4653], ["O", 0.2452, 0.96, 0.6899], ["Sc", 0.7173, 0.3489, 0.6716], ["O", 0.0178, 0.6868, 0.9594], ["O", 0.1437, 0.9384, 0.6192], ["Ta", 0.1514, 0.5213, 0.7304], ["Ta", 0.8646, 0.3906, 0.771], ["Sc", 0.1937, 0.2411, 0.8771], ["O", 0.696, 0.5407, 0.8557], ["O", 0.4881, 0.9308, 0.8181], ["O", 0.5897, 0.7492, 0.774], ["O", 0.7945, 0.691, 0.9151], ["O", 0.9473, 0.4076, 0.8244], ["O", 0.7882, 0.9392, 0.8708], ["Ta", 0.5947, 0.0724, 0.7116], ["Ta", 0.437, 0.68, 0.7625], ["O", 0.2948, 0.4748, 0.6919], ["O", 0.4021, 0.4756, 0.4418], ["O", 0.679, 0.311, 0.9016], ["O", 0.2029, 0.7398, 0.5618], ["O", 0.5216, 0.9722, 0.9037], ["O", 0.4754, 0.7271, 0.9456], ["Sc", 0.631, 0.644, 0.9077], ["O", 0.0993, 0.7135, 0.7323], ["O", 0.2245, 0.3319, 0.8203], ["O", 0.1937, 0.0501, 0.7649], ["O", 0.6645, 0.1287, 0.7578], ["O", 0.7356, 0.3328, 0.8031], ["O", 0.4029, 0.1502, 0.8013], ["O", 0.1324, 0.1164, 0.4274], ["O", 0.2332, 0.3276, 0.4567], ["O", 0.9656, 0.8697, 0.5581], ["O", 0.1196, 0.3987, 0.8911], ["Sc", 0.4803, 0.6177, 0.6473], ["O", 0.7369, 0.1572, 0.4474], ["O", 0.8798, 0.3708, 0.4295], ["O", 0.6338, 0.6111, 0.9805], ["O", 0.7287, 0.7969, 0.4609], ["O", 0.4851, 0.3524, 0.839], ["O", 0.7436, 0.984, 0.7047], ["O", 0.3743, 0.3759, 0.9849], ["O", 0.1399, 0.1275, 0.9875], ["Sc", 0.401, 0.0817, 0.93], ["O", 0.0729, 0.5058, 0.4499], ["Ta", 0.9412, 0.0958, 0.6452], ["Sc", 0.0252, 0.5333, 0.9255], ["Sc", 0.3405, 0.623, 0.9149], ["O", 0.4864, 0.5184, 0.9082], ["O", 0.8075, 0.4859, 0.6421], ["O", 0.4611, 0.6728, 0.7088], ["Sc", 0.101, 0.4903, 0.8428], ["O", 0.8465, 0.7036, 0.6936], ["O", 0.2983, 0.538, 0.8499], ["O", 0.3568, 0.2409, 0.8989], ["O", 0.5796, 0.9692, 0.4495], ["O", 0.8282, 0.2019, 0.6653], ["O", 0.8703, 0.1958, 0.884], ["O", 0.2499, 0.9163, 0.8258], ["O", 0.2327, 0.0517, 0.8997], ["Sc", 0.3975, 0.8589, 0.6984], ["O", 0.5311, 0.4422, 0.6698], ["Ta", 0.7714, 0.9937, 0.4615], ["O", 0.582, 0.6298, 0.429], ["O", 0.8356, 0.7353, 0.8163], ["O", 0.9997, 0.5267, 0.7618]]}, "definitions": "The barrier for holes is the channel's valence edge less the insulator's, and that for electrons is the insulator's conduction edge less the channel's. By our own rule, the glass's valence edge passes over one filled level for every 20 anions, which in oxides usually puts it 0.2 to 0.7 eV under the highest, and with nitrogen can put it further. Its conduction edge passes over up to as many empty levels that are spread over fewer than ten atoms.", "run_times": ["r²SCAN and HSE06 on the channel's crystal in our DFT code (8 atoms): 40 s on 16 vCPUs (AMD EPYC).", "melt, quench and vibrations of the glass with PET-MAD, 6 runs (102 atoms): 1,487 to 1,581 s each on 4 vCPUs (AMD EPYC).", "r²SCAN relaxation of the glass in our DFT code, 6 runs (102 atoms): 207 to 460 s each on 16 vCPUs (AMD EPYC).", "levels of the glass in our DFT code, once with HSE06 and twice with dielectric-dependent PBE0, 6 runs (102 atoms): 228 to 411 s each on 16 vCPUs (AMD EPYC).", "melt and quench of the insulator on the channel with PET-MAD, 10 runs (224 atoms): 568 to 1,535 s each on 16 vCPUs (AMD EPYC, Intel Xeon).", "r²SCAN relaxation of the stack in our DFT code, 10 runs (224 atoms): 166 to 635 s each on 16 vCPUs (AMD EPYC, Intel Xeon)."]}